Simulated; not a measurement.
{"series": "on bare Co(0001): MMe₃ dissociates at its bond to Me", "what_changes": "the central atom M", "about": "These values are gathered from the members' own records, and the series may have further members that aren't given here. A pair of members is compared in the methods that have both. The methods disagree on it if two put it in opposite orders, each by more than any stated margin, and it's otherwise too close to tell if one is within that margin. Signs are counted likewise. A percentage is null where the mean size is within the margin. Agreement between methods doesn't show that they're right.", "quantities": [{"quantity": "the reaction energy, in eV", "methods_and_checks": ["Plane-wave PAW DFT on slabs in the DFT code, with no zero-point terms. A learned potential proposed the structures, r²SCAN+rVV10 converged them, and any other method is a single point on those. This sort of step missed our check against measurements. Against 10 barriers from the gas to the dissociation of H₂, CH₄ and NH₃ on elemental metals, derived from experiments, r²SCAN+rVV10 was off by 0.34 eV on average (55% of their mean size), and too low in 9. Of 24 differences over 0.3 eV between those cases, r²SCAN+rVV10 had the right sign in 24, and was off by 0.26 eV (35%) on average. Most of the references are for a rigid face, where ours relaxes. That of H₂ on Ru is on the way in from the gas, where ours is a later saddle. No precursor was checked. The methods' agreement is therefore also counted without them."], "members": [{"member": "Al (monomer)", "note": "Its own record lists a doubt.", "r²SCAN+rVV10": -1.94, "rev-vdW-DF2": -1.66, "RPBE": -0.42}, {"member": "Ga", "r²SCAN+rVV10": -2.12, "rev-vdW-DF2": -1.79, "RPBE": -0.52}, {"member": "In", "r²SCAN+rVV10": -2.6, "rev-vdW-DF2": -2.22, "RPBE": -0.93}], "agreement": {"margin": 0.03, "rev-vdW-DF2 against r²SCAN+rVV10": {"on_each_member's_sign": {"agree": 3, "disagree": 0}, "on_each_pair's_order": {"agree": 3, "disagree": 0}, "mean_difference": 0.33, "mean_absolute_difference_as_percent_of_the_mean_size": 14.9, "mean_absolute_difference_in_changes_between_members_as_percent_of_their_mean_size": 15.2}, "RPBE against r²SCAN+rVV10": {"on_each_member's_sign": {"agree": 3, "disagree": 0}, "on_each_pair's_order": {"agree": 3, "disagree": 0}, "mean_difference": 1.6, "mean_absolute_difference_as_percent_of_the_mean_size": 71.9, "mean_absolute_difference_in_changes_between_members_as_percent_of_their_mean_size": 22.7}}}]}